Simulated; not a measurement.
{"formula": "LaCu4P3", "space_group": "P4/nmm", "property": "phonon-limited electrical resistivity", "method": {"name": "Harmonic phonons and their coupling to the electrons by linear response in r²SCAN, without spin–orbit coupling, and then the Boltzmann equation, whose result our own script scales to the converged plasma energy", "program": "dft", "known_error": "In our tests it gave 0.35 to 1.6 times the measured resistivities of 37 compounds, and typically 0.85 times."}, "notes": ["The mesh of phonons stands for a supercell 14 Å wide. The electrons' smearing of 0.4 eV, with which the phonons were calculated, can hide a weak charge-density wave. For the sums over the Fermi surface, the phonons and their coupling were interpolated onto a much denser mesh.", "The resistivity that is given without an axis is the inverse of the conductivity's mean over directions, the mean free path is a mean too, and the plasma energy a root mean square.", "In our tests on 20 superconductors, λ in r²SCAN was typically 1.5 times the value inferred from experiment."], "caution": "Some of these results are doubtful; see the notes after them.", "structure": {"origin_choice": 2, "cell": {"a": 5.799, "c": 7.311}, "sites": [["La", "2c", 0.25, 0.25, 0.025], ["Cu", "8j", 0.0228, 0.0228, 0.6725], ["P", "2c", 0.25, 0.25, 0.4703], ["P", "4f", 0.75, 0.25, 0.1562]], "relaxed_in": "r²SCAN", "starting_structure": "a measured one from the Crystallography Open Database"}, "values": {"resistivity_300K_microohm_cm": 31, "resistivity_by_axis_300K_microohm_cm": {"a": 30, "c": 33}, "resistivity_rise_300K_percent_per_K": 0.37, "resistivity_77K_microohm_cm": 4.5, "resistivity_of_8nm_wire_along_best_of_three_axes_300K_microohm_cm": 54, "current_weighted_mean_free_path_300K_nm": 11, "drude_lifetime_300K_fs": 18, "electronic_thermal_conductivity_by_wiedemann_franz_300K_W_per_m_K": 24, "plasma_energy_eV": 3.0, "plasma_energy_by_axis_eV": {"a": 3.2, "c": 2.7}, "root_mean_square_fermi_speed_1e6_m_per_s": 0.59, "states_of_both_spins_at_fermi_level_per_eV_per_atom": 0.15, "electron_phonon_coupling_lambda": 0.24, "transport_electron_phonon_coupling": 0.26, "phonon_energy_below_which_half_of_the_transport_coupling_lies_meV": 16, "phonon_energy_below_which_half_of_the_resistivity_at_77K_lies_meV": 13}, "ground_state": {"method": "r²SCAN", "program": "dft", "energy_above_hull_meV_per_atom": 11, "magnetic_order": "none"}, "notes_on_the_results": {"notes": ["In μΩ cm, the resistivity is 1207 times the transport coupling, λ_tr, over the square of the plasma energy in eV, times 0.94 for how fully 300 K excites the phonons, and times 0.94 for the rest: the current favours the states that scatter least, and the bands change within kT of the Fermi level. The rise with temperature and the value at 77 K are by Ziman's formula, which at 77 K lay 10 to 80% above the full Boltzmann equation in our tests.", "The wire is a square one along a, the best of three directions at right angles, whose walls scatter every electron diffusely. Wires in other directions may differ: in our two tests on cubic metals, they gave up to 7% more in NiAl, and about twice as much in ReO₃.", "The mean free path isn't scaled to the converged plasma energy, and its convergence with the mesh for the Fermi surface wasn't checked. With an eighth of the points on the mesh for the Fermi surface, the resistivity comes out within 1%, and the wire's differs by 1%. The full mesh's density of states is within 3% of the converged one. The phonons' own mesh wasn't refined. At q = (0, 0, 0.5), q = (0.5, 0, 0.5) and q = (0.5, 0.5, 0.5) in the reciprocal axes of the cell that is given, where a distortion would double the primitive cell, the phonons are merely interpolated, so an instability there could be missed."]}, "run_times": {"this_property": ["r²SCAN single point, 2 runs (16 atoms): 12 s (36 k-points) and 62 s (360 k-points) on 4 vCPUs.", "r²SCAN relaxation (16 atoms, 150 k-points, 2 steps): 18 s on 4 vCPUs (Intel Xeon 6975P-C).", "r²SCAN DFPT electron–phonon coupling with its ground state, Boltzmann resistivity and Eliashberg equations (16 atoms, 64 k-points, 8-point q-mesh, 1,728-point fine k- and q-mesh): 49 min on 60 vCPUs (AMD EPYC).", "Together these used 49 vCPU-hours."]}}